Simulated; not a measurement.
{"subject": "Segregation of H to the coincidence interface of Ir(111) with bcc Ta(110)", "series": ["Guests at the coincidence interface of Ir(111) with bcc Ta(110), in which the guest changes", "H at the interfaces of Ir (fcc), in which the other material or the faces that meet changes"], "method": "Plane-wave PAW r²SCAN, at a cutoff of 570 eV, with no spin–orbit coupling, zero-point energy or entropy. The periodic cell has 112 sites and one guest for every 0.77 nm² of the interface, 8.2 Å from its images. Its size is fixed, and its second interface, whose atoms are held, is 13.4 Å away across the Ir. The learned potential PET-MAD proposed forms at the interface from 72 starts. r²SCAN relaxed 7 of those forms, mostly the likeliest to be lowest. The perfect crystal, in a cell of 108 sites, was searched likewise. The starts had the guest both on sites and in holes, and an atom that it replaces goes to the perfect crystal. A guest beside a vacancy wasn't tried, and a large one may lie lower there. Nor was it tried on the sites of the Ta or inside that, where it may lie lower. Relaxations ran to 0.015 eV/Å, looser than the program's default, on 5 k-points with a Gaussian smearing of 0.25 eV. Each energy is a single point on 33 k-points, at a smearing of 0.15 eV, with a search for lower electronic states, extrapolated to no smearing. In those the program solves a few k-points and interpolates to the rest, which isn't its default, and the search's trials take a coarser mesh. The other cells' meshes are about as dense. The other methods are such single points on r²SCAN's lowest structures, scaled to their own volume of Ir: PBEsol (480 eV, lengths × 0.9959) and RPBE (480 eV, lengths × 1.011). Neighbours are an element's atoms up to 1.25 times as far as its nearest. A segregation energy is a form's energy less that of the guest's lowest form in the perfect crystal, so a negative one means that the interface binds it. Whether the guest would dissolve or precipitate isn't tested.", "known_errors": "In our tests on 6 cases at interfaces, twice the area moved the lowest segregation energy by 0.04 eV on average (8% of the mean size, and at most 0.11 eV), and the change in the work of separation by 0.07 eV on average (8% of the mean size, and at most 0.18 eV). Harder searches on other potentials found a form over 0.05 eV lower, in the bulk or at the interface, in none of 20 random cases, and on the faces in 4 of 20. None of those tests had a compound wire or SiO2. ", "lab_check": "Too few measurements could be compared to pass or fail our segregation energies at interfaces. Against the only one, a loosely measured enthalpy at Al's interface with Al₂O₃, r²SCAN bound the guest too weakly, by 57% of the measured size.", "clean_interface": {"method": "r²SCAN", "surface_cells_of_wire_and_partner": [6, 5], "angle_between_their_shortest_lattice_vectors_deg": 19.5, "wire_strain_percent": 0, "partner_principal_strains_percent": [0.8, -1.3], "wire_thickness_A": 13.4, "partner_thickness_A": 9.3, "wire_atoms_in_a_full_layer": 12, "wire_atoms_added_at_the_interface": 0, "wires_outer_layers": [{"atoms": 12, "spacing_from_the_partners_first_layer_A": 2.3}], "pairs_across_the_interface": {"Ir-Ta": {"shortest_A": 2.51, "within_3.73_A": {"pairs_per_nm2": 52.1, "mean_A": 3.0}}}, "work_of_separation_J_m2": 5.7, "work_of_parting_one_layer_within_the_wire_J_m2": 3.67, "found_by": "learned potentials' searches over translations and the number of the wire's atoms, with the lowest forms relaxed in r²SCAN. The orientation and termination were chosen, and the interface was kept sharp."}, "doubts": ["Some of these results are doubtful; see the notes after them."], "in_the_perfect_crystal": [{"form": "interstitial", "r²SCAN": {"nearest_site_of_the_clean_cell_A": 1.92, "guest_to_neighbours_A": {"Ir": [1.96, 1.96, 1.97, 1.97, 1.97, 1.97]}, "guest_Voronoi_volume_A3": 7.6, "largest_move_of_the_host_A": 0.05, "guest_Bader_charge_e": -0.02}}, {"form": "interstitial", "r²SCAN": {"nearest_site_of_the_clean_cell_A": 1.66, "guest_to_neighbours_A": {"Ir": [1.77, 1.77, 1.77, 1.77]}, "guest_Voronoi_volume_A3": 8.7, "largest_move_of_the_host_A": 0.1, "guest_Bader_charge_e": -0.19, "above_the_lowest_eV": 0.16}}], "at_the_interface": [{"form": "interstitial, 1.7 Å from the plane, towards the Ta", "such_places_per_nm2": 2.6, "r²SCAN": {"nearest_site_of_the_clean_cell_A": 1.85, "guest_to_neighbours_A": {"Ta": [1.92, 1.93, 1.93, 1.95]}, "guest_Voronoi_volume_A3": 10.4, "largest_move_of_the_host_A": 0.08, "guest_Bader_charge_e": -0.72, "segregation_energy_eV": -1.36}}, {"form": "interstitial, 1.7 Å from the plane, towards the Ta", "such_places_per_nm2": 2.6, "r²SCAN": {"nearest_site_of_the_clean_cell_A": 1.85, "guest_to_neighbours_A": {"Ta": [1.92, 1.92, 1.93, 1.95]}, "guest_Voronoi_volume_A3": 10.3, "largest_move_of_the_host_A": 0.08, "guest_Bader_charge_e": -0.72, "segregation_energy_eV": -1.35}}, {"form": "interstitial, 1.7 Å from the plane, towards the Ta", "such_places_per_nm2": 2.6, "r²SCAN": {"nearest_site_of_the_clean_cell_A": 1.84, "guest_to_neighbours_A": {"Ta": [1.92, 1.92, 1.92, 1.94]}, "guest_Voronoi_volume_A3": 10.4, "largest_move_of_the_host_A": 0.08, "guest_Bader_charge_e": -0.72, "segregation_energy_eV": -1.34}}, {"form": "interstitial, 1.8 Å from the plane, towards the Ta", "such_places_per_nm2": 2.6, "r²SCAN": {"nearest_site_of_the_clean_cell_A": 1.84, "guest_to_neighbours_A": {"Ta": [1.9, 1.91, 1.93, 1.93]}, "guest_Voronoi_volume_A3": 10.1, "largest_move_of_the_host_A": 0.08, "guest_Bader_charge_e": -0.73, "segregation_energy_eV": -1.32}}, {"form": "interstitial, 1.8 Å from the plane, towards the Ta", "such_places_per_nm2": 2.6, "r²SCAN": {"nearest_site_of_the_clean_cell_A": 1.84, "guest_to_neighbours_A": {"Ta": [1.91, 1.92, 1.94, 1.95]}, "guest_Voronoi_volume_A3": 10.2, "largest_move_of_the_host_A": 0.08, "guest_Bader_charge_e": -0.72, "segregation_energy_eV": -1.32}}, {"form": "interstitial, 1.8 Å from the plane, towards the Ta", "such_places_per_nm2": 2.6, "r²SCAN": {"nearest_site_of_the_clean_cell_A": 1.83, "guest_to_neighbours_A": {"Ta": [1.9, 1.91, 1.94, 1.94]}, "guest_Voronoi_volume_A3": 10.2, "largest_move_of_the_host_A": 0.11, "guest_Bader_charge_e": -0.71, "segregation_energy_eV": -1.31}}], "lowest_form": {"segregation_energy_eV": {"r²SCAN": -1.36, "PBEsol": -1.2, "RPBE": -1.19}, "agreement": "The methods agree on the sign. In r²SCAN, PBEsol and RPBE the interface binds the guest. They span 0.17 eV, or 13% of the largest."}, "cohesion": {"method": "The cell is parted between its two materials by 13 Å of vacuum, with a dipole correction, and relaxed. The change in the work of separation is the guest's energy on the faces less that in its lowest form at the interface (Rice and Wang's measure), so a positive one strengthens it and a negative one embrittles it. This is ideal brittle parting, with no plasticity, and it matters only as far as the guest gathers there. r²SCAN relaxed 3 of the potential's forms on the faces. The two materials stay joined at the cell's second interface.", "lab_check": "This sort missed its lab check, of the sign of a guest's effect on adhesion. With the guest in the lowest form that counted on either face, r²SCAN (in some cases r²SCAN+rVV10) had the right sign in 12 of 13 cases where it lowers a measured adhesion, and in 6 of 11 where it raises one (3 of 11 before we found values on oxides' faces unsound, and stopped counting them). With the guest kept on the wire's face those were 9 of 13 and 9 of 11. Most of the measurements are loose, and a bare face can be far more reactive than a real one.", "doubts": ["Some of these results are doubtful; see the notes after them."], "with_the_guest_on_the_face_of_the_wire": {"form": "added, 1.7 Å beyond the outermost plane of the face of Ir", "r²SCAN": {"guest_to_neighbours_A": {"Ir": [1.58]}, "largest_move_of_the_host_A": 0.11, "guest_Bader_charge_e": -0.06, "change_in_work_function_eV": -0.02, "segregation_energy_eV": -1.64}, "change_in_work_of_separation_eV_per_guest": {"r²SCAN": -0.27, "PBEsol": -0.24, "RPBE": -0.3}, "at_this_coverage": {"r²SCAN": {"J_m2": -0.06, "percent_of_the_clean_work": -1.0}}, "agreement": "The methods agree on the sign. In r²SCAN, PBEsol and RPBE it lowers the work of this parting, which isn't the easiest. They span 0.06 eV, or 20% of the largest."}, "with_the_guest_on_the_face_of_the_other_material": {"form": "added, 1.1 Å beyond the outermost plane of the face of Ta", "r²SCAN": {"guest_to_neighbours_A": {"Ta": [2.01, 2.05, 2.05]}, "largest_move_of_the_host_A": 0.06, "guest_Bader_charge_e": -0.61, "change_in_work_function_eV": -0.04, "segregation_energy_eV": -2.17}, "change_in_work_of_separation_eV_per_guest": {"r²SCAN": -0.81, "PBEsol": -0.73, "RPBE": -0.78}, "at_this_coverage": {"r²SCAN": {"J_m2": -0.17, "percent_of_the_clean_work": -3.0}}, "agreement": "The methods agree on the sign. In r²SCAN, PBEsol and RPBE it lowers the work of separation of the interface. They span 0.08 eV, or 10% of the largest."}, "notes_on_the_results": {"doubts": ["The clean Ir parts more easily within itself, so this isn't where the joint would break, and its own atoms may also gain by staying on the other face."]}}, "structure": {"about": "The lowest form at the interface, relaxed in r²SCAN, in Å, from the guest outwards. The interface is normal to z.", "cell": [[-4.078, 7.063, 0.0], [-6.797, -7.063, 0.0], [-0.947, -0.616, 22.764]], "atoms": "H 0.00 0.00 0.00; Ta 0.86 1.63 -0.54; Ta -0.22 -0.49 1.85; Ta -1.82 0.31 -0.58; Ta 1.33 -1.31 -0.56; Ta -1.21 -2.58 -0.55; Ta 2.26 0.94 1.83; Ta -0.73 2.36 1.84; Ir 1.31 -0.28 -2.88; Ir -1.37 -0.42 -2.93; Ir -0.15 2.03 -2.80; Ta -2.65 -1.89 1.82; Ta 3.69 0.32 -0.54; Ta 0.33 -3.29 1.82; Ta -3.19 0.93 1.82; Ta -2.22 3.05 -0.54; Ta 2.79 -1.89 1.82; Ir 0.00 -2.73 -2.82; Ir 2.62 1.95 -2.82; Ta -4.17 -1.27 -0.53; Ir -2.82 1.96 -2.83; Ta -1.71 0.24 4.12; Ta 3.22 3.08 -0.54; Ta 1.31 -1.18 4.13; Ta 0.74 1.65 4.12; Ta 1.69 3.77 1.82; Ta 0.15 4.50 -0.54; Ir 2.64 -2.67 -2.80; Ir -2.79 -2.67 -2.81; Ta -1.15 -2.58 4.13; Ir -4.11 -0.28 -2.86; Ir 4.07 -0.42 -2.91; Ir -0.06 0.45 -5.11; Ir 1.36 4.33 -2.80; Ta -2.10 -4.71 1.83; Ta -0.54 -5.47 -0.51; Ta 3.73 0.24 4.11; Ir 1.31 -1.90 -5.10; Ta -2.23 3.06 4.15; Ir -1.40 -1.96 -5.12; Ir 2.69 0.41 -5.11; Ir -2.75 0.41 -5.12; Ir 1.29 2.78 -5.07; Ir -1.51 -5.03 -2.78; Ta -4.13 -1.18 4.12; Ir -1.45 2.81 -5.10; Ta 3.21 3.06 4.15; Ta 0.21 4.48 4.12; Ta -0.22 -0.48 6.48; Ir -0.07 -4.29 -5.07; Ta -0.62 -5.41 4.12; Ta 2.15 1.00 6.44; Ta -0.70 2.27 6.48; Ta 1.14 6.59 1.80; Ir 3.99 2.81 -5.10; Ir -0.04 5.11 -5.11; Ta 0.35 -3.21 6.47; Ta -2.59 -1.92 6.49; Ta -3.28 1.00 6.44; Ta 2.85 -1.92 6.49; Ir -0.05 -1.13 -7.31; Ir 5.38 0.45 -5.09; Ir 1.31 1.22 -7.31; Ir -1.42 1.22 -7.31; Ta 1.71 3.85 6.47; Ir 2.67 5.16 -5.10; Ir 2.67 -1.14 -7.31; Ir -2.77 -1.14 -7.31; Ir -0.06 3.56 -7.31; Ir 1.29 -3.49 -7.31; Ir -1.42 -3.51 -7.31; Ta -2.06 -4.79 6.48; Ir 4.02 1.22 -7.31; Ir -4.13 1.22 -7.31; Ir 2.65 3.57 -7.31; Ir 0.40 0.64 8.76; Ir -0.99 -1.80 8.75; Ir -2.27 0.57 8.71; Ir 1.65 -1.73 8.76; Ir 3.17 0.57 8.71; Ta 1.14 6.58 6.48; Ir -1.04 3.02 8.85; Ir 1.71 2.87 8.80; Ir 1.31 5.93 -7.31; Ir 1.31 -0.35 -9.52; Ir -1.41 -0.34 -9.52; Ir -3.78 -1.73 8.76; Ir -0.06 2.00 -9.52; Ir 0.35 -4.19 8.80; Ir -0.06 -2.70 -9.52; Ir -2.40 -4.04 8.85; Ir 2.66 2.00 -9.52; Ir -2.78 2.00 -9.52; Ir 0.37 5.27 8.75; Ir 2.66 -2.71 -9.52; Ir -2.78 -2.71 -9.52; Ir 4.03 -0.34 -9.52; Ir -4.12 -0.35 -9.52; Ir 1.30 4.36 -9.52; Ir -1.42 -5.07 -9.53; Ir -0.96 -6.42 8.76; Ir -0.98 -0.20 11.03; Ir 1.73 -0.17 11.00; Ir 0.33 2.19 11.05; Ir 0.35 -2.56 11.03; Ir -2.36 2.15 11.03; Ir -2.38 -2.51 11.05; Ir -3.71 -0.17 11.00; Ir 3.08 2.15 11.03; Ir 4.46 -0.20 11.03; Ir -1.02 4.56 11.05; Ir 1.71 4.50 11.03; Ir -1.03 -4.87 11.05"}, "notes_on_the_results": {"doubts": ["In its lowest form at the interface the guest has slipped into or just under the first layer of the Ta, and deeper places there may be lower still."]}, "run_times": ["relaxations with the learned potential PET-MAD, which propose the guest's sites, 3 runs (108 to 112 atoms): 74 to 275 s each on 16 vCPUs (AMD EPYC).", "r²SCAN relaxation, 13 runs (108 to 113 atoms): 135 to 969 s each on 8 vCPUs (AMD EPYC, Intel Xeon).", "r²SCAN single point, with a search for lower electronic states, in the DFT code, 8 runs (108 to 113 atoms): 302 to 1,678 s each on 16 vCPUs (AMD EPYC, Intel Xeon).", "r²SCAN single point, with a search for lower electronic states, in the DFT code, 2 runs (109 atoms): 42 to 46 s each on one H100.", "PBEsol stresses of the perfect crystal, for its lattice, in the DFT code (1 atoms): 5 s on 16 vCPUs (AMD EPYC).", "PBEsol single point, with a search for lower electronic states, in the DFT code, 5 runs (108 to 113 atoms): 21 to 33 s each on one H200.", "RPBE stresses of the perfect crystal, for its lattice, in the DFT code (1 atoms): 5 s on 16 vCPUs (AMD EPYC).", "RPBE single point, with a search for lower electronic states, in the DFT code (109 atoms): 26 s on one H100.", "RPBE single point, with a search for lower electronic states, in the DFT code, 4 runs (108 to 113 atoms): 22 to 36 s each on one H200.", "PBEsol single point, with a search for lower electronic states, in the DFT code, 2 runs (112 to 113 atoms): 388 to 614 s each on 16 vCPUs (AMD EPYC).", "RPBE single point, with a search for lower electronic states, in the DFT code, 2 runs (112 to 113 atoms): 478 to 484 s each on 16 vCPUs (AMD EPYC).", "r²SCAN relaxation, 2 runs (112 atoms): 16 to 18 s each on one H200.", "r²SCAN relaxation, 3 runs (113 atoms): 325 to 466 s each on 16 vCPUs (AMD EPYC).", "r²SCAN single point, with a search for lower electronic states, in the DFT code, 3 runs (112 to 113 atoms): 74 to 81 s each on one H200."]}